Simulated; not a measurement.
{"material": "amorphous SiO₂/largely crystalline HfO₂ with an oxide layer of 75% In and 25% Lu", "family": "dipole layers between amorphous silica and largely crystalline hafnia", "design": {"dopant": "In", "codopant": "Lu", "share": 25}, "added_cations_1e14_per_cm2": {"In": 5.44, "Lu": 1.81}, "method": "Learned potentials made this structure. NEP89 quenched the two films, and PET-MAD relaxed them, and then, with every mass set to 25 u, melted the middle of the stack at 5000 K, held it at 3200 K for 4.5 ps, cooled it to 1400 K in 9 ps and then to 100 K, and relaxed it. r²SCAN at 500 eV (PAW, Γ point, dipole correction) then relaxed it for up to 12 steps, towards 0.12 eV/Å. Atoms tagged 0 stayed where the potentials put them, and those tagged 2 moved as one body. The undoped stacks' and crystalline oxides' values were calculated beforehand in the DFT code, with the same PAW files. A threshold shift is the vacuum step of a blank, which is the same stack with a layer of HfO₂, less this stack's.", "check_against_measurements": "This method missed its check: for six elements, differences between mean shifts were 0.32 V off, where 0.25 was allowed and predicting no change gives 0.44. That supports a large change's direction, and not its size. The other quantities are unchecked. No measured shift was compared for In. No measured shift was compared for Lu.", "limits": "There is no silicon channel, gate metal or fixed charge, and the layer was put at the interface by hand. The potentials have no explicit long-range electrostatics. PET-MAD's energies favour large dipoles more than r²SCAN's do, so it probably exaggerates differences between layers. The slab's free faces can set its gap. The melt's height is fixed by an assumed volume for each oxide, which the added thickness mostly repeats.", "note": "This is one small glass. Its step scatters from glass to glass by 0.6 to 1.2 V, depending on the layer, so only the mean of many is a prediction. A state's shares are as the DFT code divides it among the atoms, and another division would give other shares.", "zero_of_the_shifts": "The blank only adds HfO₂ to HfO₂, which should shift nothing, yet its vacuum step lies 0.26 ± 0.05 V from that of the stack with no layer, for an unknown cause. So the zero of these shifts is unsure by about that much, and those from the blank were mostly more negative than the measured ones. This layer's mean shift is negative from the blank and positive from the stack with no layer, so the calculation doesn't show which way it moves a threshold.", "threshold_shift_of_all_cells_V": {"mean": -0.205, "standard_error": 0.072, "cells": 127, "mean_from_the_stack_with_no_layer": 0.057}, "r2SCAN": {"vacuum_step_hafnia_less_silica_eV": -0.977, "slab_gap_eV": 3.146, "highest_filled_state_shares": {"Si": 0.0, "O": 0.95, "Hf": 0.04, "In": 0.01, "Lu": 0.0}, "lowest_empty_state_shares": {"Si": 0.04, "O": 0.56, "Hf": 0.03, "In": 0.35, "Lu": 0.01}, "threshold_shift_V": -0.549, "largest_force_left_eV_per_angstrom": 0.188, "dopants": {"In": {"effective_coordination_number": 4.51, "oxygen_bond_angstrom": 2.101, "share_of_its_oxygens_on_Si": 0.39, "share_of_its_oxygens_on_Hf": 0.57}, "Lu": {"effective_coordination_number": 4.7, "oxygen_bond_angstrom": 2.142, "share_of_its_oxygens_on_Si": 0.7, "share_of_its_oxygens_on_Hf": 0.5}}, "Si_O_Si_bridges": 41, "oxygens_on_one_Si": 14, "O_O_bonds": 0}, "structure_from_the_learned_potentials": {"cell_angstrom": [10.5, 10.5, 29.0], "elements": "Si Si O O Si O Si O Si Si O O O O O O Si O O Si O O Si O O O O O Si O O O O Si O O Si Si O O Si O Si Si O O Si Si O O O O O O Si O O O O O O O Si O O Si O Si Si O O Si O O O Hf Hf O Hf Hf O Hf Hf O O O O O O Hf O O O O O O O O O Hf Hf O O O Hf Hf O O O Hf O O O O Hf O Hf O O Hf Hf O Hf Hf Hf Hf O O O O O Hf O Hf O O O O O Hf O O O Hf In O In O Lu O In Lu O O O O O In O In In O O O", "tags": "10101111000111100010000110110000000110011110001110101001110001100001000111221222111212212211122122212112111212222121112212112121112222112121112211111111111111111111", "positions_angstrom": [[2.704, 5.207, 14.027], [3.743, 7.962, 6.205], [9.67, 9.278, 10.461], [6.683, 7.696, 8.1], [3.855, 7.262, 15.716], [1.222, 7.734, 9.575], [10.165, 0.038, 14.34], [2.719, 5.614, 9.262], [7.82, 4.75, 7.258], [2.595, 2.684, 7.535], [5.491, 1.182, 6.372], [3.31, 0.176, 13.176], [7.029, 8.263, 12.631], [0.389, 9.244, 15.034], [6.412, 9.603, 10.161], [7.615, 5.301, 8.777], [2.109, 6.927, 8.515], [10.08, 1.79, 8.371], [4.677, 8.838, 11.883], [6.416, 6.373, 8.985], [4.412, 10.348, 8.334], [3.906, 3.559, 7.854], [4.159, 0.345, 6.797], [8.856, 0.485, 15.197], [6.184, 6.952, 10.494], [9.396, 4.462, 7.095], [6.175, 4.968, 12.582], [4.589, 0.765, 10.817], [6.806, 7.455, 6.489], [1.114, 6.364, 7.383], [6.284, 1.548, 8.868], [2.072, 2.208, 8.971], [2.573, 7.153, 5.353], [4.028, 4.717, 8.975], [5.128, 5.672, 8.322], [1.167, 4.728, 13.894], [0.097, 8.842, 9.213], [6.64, 1.864, 7.303], [7.368, 5.939, 6.233], [3.472, 5.088, 12.588], [5.442, 1.885, 13.993], [9.386, 3.023, 12.228], [10.485, 10.102, 11.605], [9.496, 8.738, 6.56], [3.752, 9.564, 5.905], [1.523, 3.654, 6.861], [4.514, 10.443, 12.213], [0.804, 1.203, 9.296], [4.61, 4.171, 10.435], [0.493, 5.216, 5.165], [5.33, 6.732, 15.36], [6.892, 3.44, 7.026], [9.447, 10.317, 12.869], [9.544, 8.254, 8.122], [1.056, 6.641, 5.791], [2.818, 6.848, 14.414], [0.998, 10.153, 8.79], [0.468, 1.04, 10.894], [3.296, 7.754, 7.77], [2.926, 1.389, 6.644], [8.011, 1.134, 6.905], [1.18, 9.202, 12.114], [4.761, 4.268, 12.065], [10.473, 7.84, 5.608], [5.292, 7.533, 5.873], [9.605, 1.288, 6.877], [10.063, 10.273, 6.495], [5.453, 0.295, 9.517], [0.107, 3.94, 6.157], [7.954, 8.522, 6.018], [10.096, 2.412, 5.769], [6.14, 8.392, 11.25], [3.743, 9.515, 18.594], [0.479, 9.47, 20.197], [1.839, 4.192, 22.018], [8.559, 0.69, 23.4], [9.244, 1.638, 16.989], [4.557, 7.696, 21.824], [3.312, 0.693, 23.409], [5.973, 2.442, 22.299], [5.695, 5.941, 20.187], [4.489, 10.41, 16.79], [4.587, 0.976, 19.702], [9.81, 4.195, 21.813], [5.716, 2.553, 20.2], [9.808, 0.694, 21.817], [4.608, 2.446, 23.776], [0.318, 4.254, 18.01], [4.558, 0.696, 21.821], [0.726, 5.943, 22.299], [3.202, 6.788, 17.094], [3.604, 1.561, 17.715], [0.325, 2.418, 20.205], [9.807, 7.694, 21.814], [1.838, 7.695, 22.019], [3.22, 2.49, 20.092], [9.856, 2.445, 23.773], [7.416, 9.444, 23.823], [7.415, 5.938, 23.828], [9.659, 7.655, 19.729], [5.973, 9.443, 22.301], [8.273, 7.99, 15.053], [0.424, 1.095, 17.856], [2.165, 2.443, 23.835], [1.642, 5.985, 18.174], [9.79, 0.451, 19.694], [0.42, 6.28, 16.27], [2.166, 9.443, 23.834], [3.158, 6.187, 19.657], [3.31, 7.693, 23.411], [7.088, 0.692, 22.008], [4.558, 4.2, 21.824], [1.838, 0.693, 22.021], [5.711, 9.462, 20.204], [0.725, 2.442, 22.303], [8.708, 2.394, 18.775], [4.31, 4.306, 19.734], [0.512, 7.751, 18.257], [9.857, 9.439, 23.774], [8.562, 7.689, 23.4], [6.942, 5.952, 18.49], [7.414, 2.44, 23.822], [7.051, 9.394, 18.444], [4.37, 7.846, 19.616], [0.724, 9.442, 22.302], [9.607, 4.863, 16.029], [7.088, 4.193, 22.009], [2.911, 4.177, 18.073], [6.779, 2.595, 14.517], [4.616, 1.522, 15.341], [7.084, 7.691, 22.016], [3.31, 4.192, 23.41], [9.857, 5.94, 23.771], [8.561, 4.19, 23.398], [3.491, 4.376, 15.131], [6.288, 9.691, 16.247], [4.608, 5.944, 23.785], [8.406, 5.81, 19.884], [2.165, 5.943, 23.83], [9.583, 4.125, 19.617], [9.933, 2.964, 15.58], [0.459, 5.879, 20.071], [4.61, 9.445, 23.78], [5.971, 5.94, 22.307], [7.285, 9.698, 14.423], [8.244, 4.824, 17.41], [9.818, 8.117, 16.49], [8.41, 9.407, 20.009], [2.233, 9.025, 13.847], [5.819, 7.679, 18.252], [7.791, 3.723, 13.119], [4.376, 3.376, 16.655], [0.899, 1.047, 14.167], [8.322, 7.636, 18.048], [8.396, 5.229, 14.447], [3.668, 8.909, 15.605], [5.553, 4.453, 18.079], [6.929, 6.648, 14.085], [5.932, 0.608, 18.204], [1.785, 2.47, 18.589], [0.393, 2.899, 13.535], [4.766, 2.782, 12.795], [5.866, 0.438, 13.2], [8.794, 10.322, 17.764]]}, "structure_after_r2SCAN": {"cell_angstrom": [10.5, 10.5, 29.0], "elements": "Si Si O O Si O Si O Si Si O O O O O O Si O O Si O O Si O O O O O Si O O O O Si O O Si Si O O Si O Si Si O O Si Si O O O O O O Si O O O O O O O Si O O Si O Si Si O O Si O O O Hf Hf O Hf Hf O Hf Hf O O O O O O Hf O O O O O O O O O Hf Hf O O O Hf Hf O O O Hf O O O O Hf O Hf O O Hf Hf O Hf Hf Hf Hf O O O O O Hf O Hf O O O O O Hf O O O Hf In O In O Lu O In Lu O O O O O In O In In O O O", "tags": "10101111000111100010000110110000000110011110001110101001110001100001000111221222111212212211122122212112111212222121112212112121112222112121112211111111111111111111", "positions_angstrom": [[2.636, 5.481, 13.865], [3.743, 7.962, 6.205], [9.62, 9.343, 10.431], [6.683, 7.696, 8.1], [3.954, 7.545, 15.547], [1.212, 7.74, 9.57], [10.181, 0.472, 14.248], [2.714, 5.61, 9.252], [7.82, 4.75, 7.258], [2.595, 2.684, 7.535], [5.491, 1.182, 6.372], [3.224, 0.316, 13.063], [7.003, 8.43, 12.57], [0.464, 9.728, 14.966], [6.394, 9.643, 10.119], [7.615, 5.301, 8.777], [2.109, 6.927, 8.515], [10.08, 1.79, 8.371], [4.638, 8.941, 11.841], [6.416, 6.373, 8.985], [4.412, 10.348, 8.334], [3.906, 3.559, 7.854], [4.159, 0.345, 6.797], [8.874, 0.848, 15.137], [6.154, 7.002, 10.474], [9.396, 4.462, 7.095], [6.019, 5.162, 12.535], [4.564, 0.85, 10.761], [6.806, 7.455, 6.489], [1.114, 6.364, 7.383], [6.284, 1.548, 8.868], [2.072, 2.208, 8.971], [2.573, 7.153, 5.353], [4.028, 4.717, 8.975], [5.128, 5.672, 8.322], [1.046, 5.141, 13.795], [0.086, 8.856, 9.226], [6.64, 1.864, 7.303], [7.368, 5.939, 6.233], [3.313, 5.226, 12.402], [5.471, 2.116, 13.845], [9.319, 3.275, 11.866], [10.405, 10.203, 11.571], [9.496, 8.738, 6.56], [3.752, 9.564, 5.905], [1.523, 3.654, 6.861], [4.469, 10.55, 12.164], [0.805, 1.214, 9.285], [4.608, 4.186, 10.4], [0.493, 5.216, 5.165], [5.432, 6.947, 15.335], [6.892, 3.44, 7.026], [9.409, 10.569, 12.829], [9.544, 8.254, 8.122], [1.056, 6.641, 5.791], [2.952, 7.085, 14.232], [1.0, 10.159, 8.802], [0.441, 1.107, 10.863], [3.296, 7.754, 7.77], [2.926, 1.389, 6.644], [8.011, 1.134, 6.905], [1.071, 9.271, 12.084], [4.66, 4.419, 12.008], [10.473, 7.84, 5.608], [5.292, 7.533, 5.873], [9.605, 1.288, 6.877], [10.063, 10.273, 6.495], [5.437, 0.322, 9.504], [0.107, 3.94, 6.157], [7.954, 8.522, 6.018], [10.096, 2.412, 5.769], [6.102, 8.457, 11.218], [3.641, 9.888, 18.341], [0.396, 9.996, 19.918], [1.711, 4.715, 21.77], [8.43, 1.214, 23.152], [9.044, 2.305, 16.743], [4.429, 8.22, 21.577], [3.184, 1.216, 23.162], [5.844, 2.965, 22.052], [5.603, 6.448, 19.906], [4.409, 10.764, 16.584], [4.402, 1.468, 19.466], [9.681, 4.718, 21.566], [5.572, 3.037, 19.928], [9.68, 1.217, 21.57], [4.48, 2.969, 23.528], [0.247, 4.886, 17.699], [4.429, 1.22, 21.574], [0.597, 6.466, 22.052], [3.244, 7.158, 16.916], [3.406, 1.934, 17.481], [0.149, 2.923, 19.935], [9.678, 8.217, 21.567], [1.71, 8.218, 21.772], [3.069, 2.989, 19.855], [9.728, 2.968, 23.526], [7.288, 9.967, 23.576], [7.287, 6.462, 23.581], [9.567, 8.169, 19.468], [5.844, 9.966, 22.054], [8.374, 8.356, 14.832], [0.198, 1.698, 17.631], [2.037, 2.966, 23.588], [1.613, 6.477, 17.939], [9.703, 0.943, 19.48], [0.567, 6.823, 15.924], [2.038, 9.967, 23.587], [3.058, 6.654, 19.459], [3.182, 8.216, 23.164], [6.959, 1.216, 21.76], [4.43, 4.723, 21.576], [1.709, 1.216, 21.774], [5.596, 9.969, 19.968], [0.597, 2.966, 22.056], [8.482, 3.5, 18.235], [4.273, 4.805, 19.484], [0.481, 8.216, 18.037], [9.729, 9.962, 23.526], [8.433, 8.212, 23.153], [6.867, 6.46, 17.975], [7.286, 2.964, 23.575], [6.955, 9.938, 18.292], [4.323, 8.267, 19.394], [0.596, 9.965, 22.055], [9.741, 5.44, 15.497], [6.96, 4.716, 21.762], [2.876, 4.629, 17.844], [6.864, 2.805, 14.239], [4.63, 1.862, 15.195], [6.956, 8.214, 21.768], [3.182, 4.716, 23.163], [9.728, 6.463, 23.523], [8.432, 4.713, 23.151], [3.384, 4.603, 14.946], [6.274, 10.103, 16.088], [4.479, 6.467, 23.538], [8.328, 6.331, 19.358], [2.036, 6.467, 23.583], [9.582, 4.712, 19.396], [9.825, 3.472, 15.271], [0.368, 6.408, 19.865], [4.481, 9.968, 23.533], [5.842, 6.464, 22.06], [7.322, 10.021, 14.291], [8.08, 5.929, 16.436], [9.836, 8.512, 16.276], [8.34, 9.869, 19.846], [2.183, 9.172, 13.779], [5.784, 8.168, 18.012], [7.732, 4.016, 12.763], [4.332, 3.699, 16.482], [0.839, 1.526, 13.964], [8.309, 8.36, 17.772], [8.633, 5.612, 13.777], [3.78, 9.172, 15.376], [5.537, 4.913, 17.795], [7.054, 6.901, 14.087], [5.73, 1.093, 17.961], [1.666, 2.974, 18.315], [0.273, 3.307, 13.229], [4.665, 2.942, 12.71], [5.802, 0.619, 13.11], [8.441, 11.232, 17.813]]}, "run_times": ["melt and quench of 2 cells with the learned potential PET-MAD, 64 runs (164 atoms): 2,206 to 5,253 s each on 4 vCPUs (AMD EPYC, Intel Xeon).", "r²SCAN relaxation, 128 runs (164 atoms): 121 to 874 s each on 16 vCPUs (AMD EPYC, Intel Xeon).", "HSE06 single point, 4 runs (164 atoms): 380 to 559 s each on 16 vCPUs (AMD EPYC)."]}